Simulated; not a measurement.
{"formula": "Rb2PtCl6", "space_group": "Fm-3m", "property": "point defect", "of": {"defect": "Rb vacancy"}, "method": {"name": "HSE06 supercell at one k-point, with the atoms held where r²SCAN+rVV10 left them after a search in PBEsol, and corrected for its size", "program": "VASP 6.6.1, with our DFT code for the band gap and the permittivities, and pydefect 0.10.1 for the correction", "known_error": "This sort of defect wasn't checked systematically, but donors' levels deeper than 0.1 eV were 0.3 eV from measured ones on average, and anion vacancies' 0.5 eV; it binds localised holes less deeply than our study in r²SCAN, by up to 2 eV in the widest gaps."}, "notes": ["Charges from +1 to −1 were calculated, in a supercell of 54 atoms whose images lie 12.0 Å apart. There, at one mean-value k-point, away from Γ, VASP relaxed seven defect structures with PBEsol, and then, with r²SCAN+rVV10, the best at each charge that the defect held. A relaxation stops, often at its first step in the second functional, once it is predicted to gain under 4 meV more in the first or 8 meV in the second, and that gain is counted. One that runs out of steps may have up to 50 meV left. The size correction (after Kumagai and Oba) uses a static permittivity of 5.4.", "In such a compound of Pt, HSE06's gap may be too wide as well as too narrow, and the levels' depths err with it.", "The remaining notes are on the crystal's structure and ground state.", "In our tests on compounds of Rh, Ir, Pd, Pt or Au with oxygen or a halogen, the gap in r²SCAN+rVV10 was typically 30 to 50% narrower than HSE06's, which may itself be too wide.", "With spin–orbit coupling a gap in r²SCAN+rVV10 is usually too narrow, so it needn't be nearer the real one than the gap without."], "caution": "Some of these results are doubtful; see the notes after them.", "values": {"host_band_gap_eV": 3.15, "stable_charges": [0, -1], "further_charges_may_be_stable": true, "transition_levels": [{"charges": "0/-1", "above_valence_band_eV": null, "below_conduction_band_eV": null}]}, "structure": {"cell": {"a": 9.824}, "sites": [["Rb", "8c", 0.25, 0.25, 0.25], ["Pt", "4a", 0, 0, 0], ["Cl", "24e", 0.2374, 0, 0]], "relaxed_in": "r²SCAN+rVV10", "starting_structure": "a measured one from the Crystallography Open Database"}, "ground_state": {"method": "r²SCAN+rVV10", "program": "our DFT code", "energy_above_hull_meV_per_atom": 0, "magnetic_order": "none"}, "notes_on_the_results": {"notes": ["VASP then ran HSE06 on two of the defect's structures and on the perfect cell, with the atoms held. Those are the states that were stable in r²SCAN or might become so, and the hybrid hasn't tested any other charge. The valence-band top is the perfect cell's highest level, moved by r²SCAN's step from its k-point to the true top, and the gap of 3.2 eV is HSE06's by our DFT code. These values leave out spin–orbit coupling, which narrows the ground state's gap by 0.14 eV.", "As the Fermi level rises through the gap, the defect's charge goes from 0 to −1. (0/−1) isn't settled: at a charge of 0, the study in r²SCAN, with self-interaction taken out, traps its hole, and the hybrid binds it less than that study does, and by under 0.6 eV if at all, on a structure from that study. It isn't known whether the defect can turn positive.", "Counting from the valence-band top, the study from r²SCAN+rVV10's energies, in the same gap, has (0/−1) at 0.97 eV. That study's energy at a charge of 0 isn't plain r²SCAN's, whose self-interaction tends to spread a carrier. The trapped hole's energy is taken from its orbital, as calculated in the same structure without that carrier.", "At a charge of −1, its 12 nearest Cl (at first 3.48 Å away) move about 0.05 Å outwards.", "With self-interaction taken out, the study in r²SCAN traps a hole 0.97 eV from the valence-band top, at a charge of 0. Methods can differ by half an eV or more on such a carrier, even on one structure.", "These further numbers aren't settled. A state at a charge of 0 isn't counted, since a carrier is bound less than in r²SCAN with its self-interaction taken out. If it is counted, then by HSE06's own states, at 0 and −1, (0/−1) lies 0.49 eV above the valence-band top.", "No starting structure put a second hole into the first one's distortion, so a state with two may lie lower than any here, which would deepen its level or add one."]}, "run_times": {"this_property": ["Our DFT code, r²SCAN single point, 2 runs (9 atoms): 5 s (4×4×4 k-mesh) and 9 s (6×6×6 k-mesh) on 4 vCPUs (AMD EPYC).", "Our DFT code, r²SCAN single point with band energies, 2 runs (9 atoms, 4×4×4 k-mesh): 6 s (bands at 3 k-points) and 9 s (bands at 20 k-points) on 4 vCPUs (AMD EPYC).", "Our DFT code, HSE06 single point (9 atoms, 4×4×4 k-mesh): 18 s on 16 vCPUs (AMD EPYC).", "Our DFT code, r²SCAN single point with band energies (9 atoms, 5×5×5 k-mesh, bands at 4 k-points): 9 s on 4 vCPUs (AMD EPYC).", "Our DFT code, r²SCAN DFPT Γ-point phonons, permittivity and Born charges with their ground state (9 atoms, 4×4×4 k-mesh, further k-points of its own for the field's response): 18 s on 16 vCPUs (AMD EPYC).", "pydefect, finite-size charge corrections, 16 runs: 2 to 3 s each on 4 vCPUs, summing to 34 s.", "Its runs, timed or not, include those on the perfect crystal, and the semilocal search for the defect's structures."]}}